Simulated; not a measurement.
{"property": "capture of carriers at a defect's level", "host": "monoclinic HfO₂", "formula": "HfO2", "space_group": "P2_1/c", "defect": "Si on a site of Hf next to an interstitial N", "symbol": "Si_Hf–N_i", "level": "(+2/+1)", "method": "Every value is calculated by DFT, and not measured, in our plane-wave PAW DFT code. Each is under its method's name: the screened hybrid HSE06; DD-r²SCAN, which is r²SCAN with a share of 1/ε∞ = 0.22 of unscreened exact exchange; the middle-range hybrid HISS; or plain r²SCAN, whose gap is too narrow. The cell has 144 sites, on r²SCAN's lattice, with one mean-value k-point and smooth cutoffs centred on 510 eV (HSE06 and HISS) and 540 eV (DD-r²SCAN and r²SCAN). Each charge's start came from a search of many sites, shapes and spins in r²SCAN and HSE06, on an earlier build. HSE06 relaxed those starts. To find two states that a downhill path joins, one charge's structure is then given the other charge and relaxed. Each method relaxed both states at those spins, and followed each along the line through the minima, with closed shells kept unpolarised. Lower electronic states were searched for at both minima's structures, and not at the other points. The points take a looser SCF tolerance than the default, which moved a test's energy by under 0.2 meV. Where the carrier leaves its orbital on the defect, the difference of the two curves is extended as a straight line. Levels have Kumagai and Oba's correction (Phys. Rev. B 89, 195205), and count from that method's own band edges. The ions beyond the cell are added, as a second vibration that a point charge displaces, to the relaxation energies, Huang–Rhys factors, light, barriers and cross-sections. Cross-sections follow Alkauskas, Yan and Van de Walle (Phys. Rev. B 90, 075202), on each method's anharmonic curves. All take HSE06's electron–phonon coupling with the bands within 26 meV of the edge, uncorrected for the cell's charge, and a point charge's Sommerfeld factor at HSE06's harmonic mean mass. That analysis is by our own code. There is no spin–orbit coupling, dispersion term, vibrational entropy or narrowing of the gap by vibrations.", "lab_check": {"result": "This kind missed most of the marks that were set before it was compared with measurements. Only its levels passed. The figures are HSE06's, mostly for Si, Ge and GaN, and no gate oxide or silicon nitride was checked.", "levels": "Passed in HSE06 and DD-r²SCAN, and missed in the other two. 55 of 57 were found, and missed by 0.13 eV on average (10% of the gap), and by up to 0.67. DD-r²SCAN's missed by 0.13, HISS's by 0.18 and r²SCAN's by 0.28. Differences within a host missed by 0.14 eV, which is 90% of their mean size, though those over 0.2 eV had the right sign in 93% of pairs. The only three in oxides (Ga₂O₃ and ZnO) were all about 0.4 eV too shallow (34 to 71% of their depth). HSE06's gaps of GaN and AlN are 8% too narrow, and the other hybrids' 5 to 16% too wide. Oxides' gaps may be further off.", "relaxation_energies": "Missed. 20 were too large by 0.17 eV on average (53% of the measured mean), as an offset and not a factor, and the other hybrids' were larger still. In GaN about 0.07 eV of that comes from how the measured ones are defined. Changes within a host were good to 28%, and those over 0.1 eV had the right sign in 96% of pairs. Ten phonon energies were 37% too low, largely as they leave out the ions beyond the cell.", "light": "Missed. All 16 energies were too low, by 0.45 eV on average (17%; DD-r²SCAN's missed by 12% and HISS's by 11%) and by up to 1.3 in ZnO, though changes over 0.2 eV within a host all had the right sign. Ten widths in GaN were within 11% on average, but their order was unreliable.", "cross_sections": "Missed badly. 30 of 44 got a value. The 16 that release under three times their relaxation energy were off by a median factor of 10, and by up to 10⁵. The other 14 were off by a median factor of about 6,000, and by up to 10¹⁰ or more, nearly all too low, as were all 7 at attractive centres.", "barriers": "Missed. The cross-sections' own had a value for only 11, which missed by 0.02 eV on average, or as much as their size. Of the 16 classical barriers on the curves, 8 were under 0.1 eV, and the rest were 0.12 to 2.3 eV. So a high barrier or a small cross-section here doesn't show that the real capture is slow."}, "known_error": "A random sample, of 69 levels of 25 defects, was repeated in HSE06 in a cell about twice as large, at one k-point. In gaps over 2 eV the levels moved by 0.3% of the gap on average, the relaxation energies by 1.5% of their mean and the barriers by 5% of theirs. In narrower gaps those were 1.3%, 7% and 27%, the last mostly in a few cases. Cross-sections typically moved under twofold, but at worst by over 10⁵ (in Ge). By the later, fuller set of those repeats, about one in nine distances between the minima, and one in seven Huang–Rhys factors, moved by 10% or more. Searching 26 crossings in all coordinates changed their barriers by about 20% of their mean, and lowered 5 by over 0.1 eV. In a small cell, VASP's HSE06 repeated 172 sums of the two relaxation energies to 0.3% of their mean in the wider gaps, and to 0.5% in the narrower. In one more it ended in another electronic state, and was 55% higher. A barrier that rests on an extended curve is rough. Searching 61 defects again, with three times the random moves, found a lower state at 7 of their 183 stable charges (4%).", "definitions": "Q is the mass-weighted distance along the straight line from the higher charge's minimum (x = 0) to the lower's (x = 1). A charge's relaxation energy is its energy at the other's structure above its own minimum. Its phonon energy is from the cell's curvature along Q about that minimum, and its Huang–Rhys factor counts the phonons in its relaxation. A barrier on the curves is the least classical energy at which the two states meet, with the carrier at its band's edge. Tunnelling or a crossing off the line can make a real activation energy far lower, and a repulsive centre's field adds to it. Marcus's is (released − λ)²/4λ, for the mean relaxation energy λ, where the two are within twofold. A capture is inverted if it releases more than the final charge's relaxation energy. Light's energies are vertical ones, between the level and that band's edge. They're given where they lie in the gap and both charges keep the carrier on the defect, and don't show that it glows. A width is at half height, for a Gaussian. It takes one vibration along the line for all those in the cell, and so is narrower than they would give wherever soft and stiff ones both take part. A cross-section is for direct capture by many phonons alone, into one final structure, and is the coefficient over √(3kT/m), with the density-of-states mass. It leaves out capture through excited or hydrogen-like states, other vibrations, Auger capture and light, so a real one can be far larger. The carrier is taken to be in its band, though many oxides trap holes by themselves. A host's atom between the sites, with an empty site beside it, has sometimes just swung aside by about 1 Å, with its bonds whole. A small v is a vacancy.", "notes_with_values_in_HSE06_unless_they_name_another_method": ["In this host HSE06 traps a hole with no defect, about 0.11 eV from its band's edge. So a defect binds one only by as much as its level is deeper than that.", "Some of these results are doubtful; see the notes after them."], "band_gap_eV": {"HSE06": 5.72, "DD-r²SCAN": 6.58, "HISS": 6.58, "r²SCAN": 4.59}, "level_above_valence_band_eV": {"HSE06": 2.52, "DD-r²SCAN": 3.01, "HISS": 3.1, "r²SCAN": 1.73}, "distance_between_the_minima_u½Å": {"HSE06": 2.32, "DD-r²SCAN": 2.31, "HISS": 2.23, "r²SCAN": 2.38}, "longest_move_of_an_atom_Å": {"HSE06": 0.29, "DD-r²SCAN": 0.29, "HISS": 0.25, "r²SCAN": 0.32}, "part_of_each_relaxation_energy_from_ions_beyond_the_cell_eV": 0.28, "states": [{"charge": 2, "net_spin_μB": 1, "structure_in_HSE06": "One Si lies 0.78 Å from a 7-fold site of Hf, with 4 O at 1.63 to 1.85 Å and 1 N at 1.77 Å. Those two atoms are 1.77 Å apart.", "relaxation_energy_eV": {"HSE06": 1.49, "DD-r²SCAN": 1.54, "HISS": 1.53, "r²SCAN": 1.45}, "phonon_energy_meV": {"HSE06": 41, "DD-r²SCAN": 42, "HISS": 44, "r²SCAN": 39}, "Huang_Rhys_factor": {"HSE06": 33.0, "DD-r²SCAN": 33.0, "HISS": 32.0, "r²SCAN": 33.0}}, {"charge": 1, "net_spin_μB": 0, "structure_in_HSE06": "One Si lies 0.71 Å from a 7-fold site of Hf, with 4 O at 1.65 to 1.90 Å and 1 N at 1.72 Å. One N lies between the sites, with 2 O at 1.39 to 1.40 Å and 1 Si at 1.72 Å. Those two atoms are 1.72 Å apart.", "relaxation_energy_eV": {"HSE06": 1.38, "DD-r²SCAN": 1.43, "HISS": 1.44, "r²SCAN": 1.34}, "phonon_energy_meV": {"HSE06": 44, "DD-r²SCAN": 45, "HISS": 46, "r²SCAN": 43}, "Huang_Rhys_factor": {"HSE06": 28.0, "DD-r²SCAN": 29.0, "HISS": 28.0, "r²SCAN": 28.0}}], "electron_capture": {"reaction": "Si_Hf–N_i(+2) + e⁻ → Si_Hf–N_i(+1)", "centre": "attractive", "energy_released_eV": {"HSE06": 3.2, "DD-r²SCAN": 3.57, "HISS": 3.47, "r²SCAN": 2.85}, "Marcus's_barrier_eV": {"HSE06": 0.54, "DD-r²SCAN": 0.74, "HISS": 0.66, "r²SCAN": 0.38}, "emitted_light_eV": {"HSE06": 1.81, "DD-r²SCAN": 2.14, "HISS": 2.03, "r²SCAN": 1.51}, "its_width_at_0_K_eV": {"HSE06": 0.58, "DD-r²SCAN": 0.59, "HISS": 0.61, "r²SCAN": 0.55}, "absorbed_light_that_frees_the_carrier_eV": {"HSE06": 4.68, "DD-r²SCAN": 5.11, "HISS": 5.01, "r²SCAN": 4.3}, "doubts_on_the_cross_section": "With the coupling at Si_Hf–N_i(+2) instead, HSE06 gives 2.5e-22 cm². An attractive centre often captures much faster through its hydrogen-like states.", "direct_multiphonon_cross_section_at_300_K_cm²": {"HSE06": 5.4e-21, "DD-r²SCAN": 2.5e-23, "HISS": 6.7e-22, "r²SCAN": 2.3e-19}, "its_range_among_the_hybrids_in_decades": 2.3, "in_HSE06": {"coupling_eV_per_u½Å": 0.018, "coupling_taken_at": "Si_Hf–N_i(+1)", "Sommerfeld_factor_at_300_K": 21.0, "coefficient_at_300_K_cm³_per_s": 5.1e-14, "cross_section_cm²": {"150 K": 1.3e-21, "450 K": 4e-20}, "its_activation_energy_near_300_K_eV": 0.1}}, "hole_capture": {"reaction": "Si_Hf–N_i(+1) + h⁺ → Si_Hf–N_i(+2)", "centre": "repulsive", "energy_released_eV": {"HSE06": 2.52, "DD-r²SCAN": 3.01, "HISS": 3.1, "r²SCAN": 1.73}, "barrier_rests_on_an_extended_curve_in": "r²SCAN", "barrier_on_the_curves_eV": {"r²SCAN": 0.02}, "Marcus's_barrier_eV": {"HSE06": 0.21, "DD-r²SCAN": 0.39, "HISS": 0.44, "r²SCAN": 0.02}, "emitted_light_eV": {"HSE06": 1.04, "DD-r²SCAN": 1.47, "HISS": 1.57, "r²SCAN": 0.28}, "its_width_at_0_K_eV": {"HSE06": 0.65, "DD-r²SCAN": 0.67, "HISS": 0.68}, "absorbed_light_that_frees_the_carrier_eV": {"HSE06": 3.91, "DD-r²SCAN": 4.44, "HISS": 4.55, "r²SCAN": 3.07}, "doubts_on_the_cross_section": "With the coupling at Si_Hf–N_i(+1) instead, HSE06 gives 3.2e-22 cm².", "direct_multiphonon_cross_section_at_300_K_cm²": {"HSE06": 1.9e-20, "DD-r²SCAN": 3.5e-22, "HISS": 1.4e-22, "r²SCAN": 1.2e-18}, "its_range_among_the_hybrids_in_decades": 2.1, "in_HSE06": {"coupling_eV_per_u½Å": 0.0079, "coupling_taken_at": "Si_Hf–N_i(+2)", "Sommerfeld_factor_at_300_K": 0.0014, "coefficient_at_300_K_cm³_per_s": 1.2e-13, "cross_section_cm²": {"150 K": 1.1e-21, "450 K": 1.1e-19}, "its_activation_energy_near_300_K_eV": 0.11}}, "agreement_between_methods": {"the_level_lies": {"in the gap's lower half": "HSE06, DD-r²SCAN, HISS and r²SCAN"}, "the_lower_barrier_on_the_curves_is": {"the hole's": "HSE06, DD-r²SCAN, HISS and r²SCAN"}, "the_electron's_capture_is": {"inverted": "HSE06, DD-r²SCAN, HISS and r²SCAN"}, "the_hole's_capture_is": {"inverted": "HSE06, DD-r²SCAN, HISS and r²SCAN"}, "range_of_λ_among_the_hybrids_as_percent_of_its_mean": 3}, "atoms_in_HSE06": {"orbital_that_takes_the_carrier": "By Löwdin's projections at x = 0.5 and one k-point, which can make like atoms differ, it has 54% on N1 (mostly p), 17% on O1 (mostly p) and 11% on O2 (mostly p), and 1% on the half of the atoms that is furthest from the defect.", "bonds_and_near_distances_that_change_most_Å_from_+2_to_+1": ["O2–Hf1 2.318 → 2.214", "O1–N1 1.290 → 1.393", "O2–N1 1.310 → 1.403", "O2–Hf4 2.742 → 2.654", "Hf2–O1 2.180 → 2.094", "O1–Hf3 2.412 → 2.332"], "columns": "atom | place at x = 0, in Å from the defect's middle | move to x = 1, in Å | moments at x = 0 and 1, in μB | Bader charges likewise", "nearest_atoms": ["N1 | 0.23 0.83 -0.22 | 0.13 -0.10 -0.23 | 0.50 0.00 | 0.02 -0.39", "Si1 | -0.23 -0.83 0.22 | 0.02 0.07 -0.02 | 0.03 0.00 | 3.29 3.26", "O1 | 1.30 1.28 0.34 | 0.03 0.03 0.03 | 0.21 0.00 | -0.78 -0.91", "O2 | -0.49 1.59 -1.00 | -0.07 0.02 -0.03 | 0.14 0.00 | -0.83 -0.94", "O3 | 0.93 -1.74 -0.49 | -0.06 -0.09 0.04 | 0.01 0.00 | -1.52 -1.52", "O4 | -1.64 -1.25 1.03 | 0.01 0.02 -0.01 | 0.00 0.00 | -1.55 -1.55", "O5 | 0.56 -0.78 1.77 | 0.01 0.02 0.01 | 0.00 0.00 | -1.50 -1.50", "O6 | -1.17 -1.01 -1.36 | -0.03 -0.03 -0.03 | 0.00 0.00 | -1.51 -1.49", "O7 | -1.43 1.64 1.46 | 0.01 -0.01 0.01 | 0.01 0.00 | -1.35 -1.35", "Hf1 | -2.42 2.58 -0.17 | 0.05 -0.03 0.00 | 0.02 0.00 | 2.78 2.77", "Hf2 | 2.80 2.69 -0.39 | -0.04 -0.04 0.03 | 0.02 0.00 | 2.78 2.76", "Hf3 | 2.25 0.33 2.34 | -0.03 0.03 -0.04 | 0.01 0.00 | 2.79 2.79", "Hf4 | -1.99 0.32 -2.92 | 0.03 0.02 0.03 | 0.00 0.00 | 2.78 2.78"]}, "curves_in_HSE06": {"columns": "x | Q in u½Å | the cell's energy in eV above its own minimum, of Si_Hf–N_i(+2) | of Si_Hf–N_i(+1). Brackets mark a point that the curve leaves out, as one charge's electrons are changing their state there or before it, and a dash one that wasn't obtained.", "points": ["-1.64 | -3.81 | 2.635 | (5.502)", "-1.21 | -2.81 | 1.410 | 4.081", "-0.77 | -1.79 | 0.584 | 2.880", "-0.35 | -0.82 | 0.126 | 1.853", "0.00 | 0.00 | 0.000 | 1.099", "0.25 | 0.58 | 0.070 | 0.649", "0.50 | 1.16 | 0.289 | 0.300", "0.75 | 1.74 | 0.667 | 0.077", "1.00 | 2.32 | 1.205 | 0.000", "1.34 | 3.11 | 2.170 | 0.147", "1.68 | 3.91 | (3.309) | 0.599", "2.05 | 4.76 | – | 1.391", "2.44 | 5.67 | – | 2.582"]}, "host_crystal": {"primitive_cell_Å": ["5.1136 0.0000 -0.0068", "0.0000 5.1816 0.0000", "-0.8647 0.0000 5.2237"], "supercell_matrix": [[-1, 2, -1], [1, 2, 1], [2, -1, -1]], "nearest_image_Å": 12.4, "means_over_directions_in_r²SCAN": {"optical_permittivity": 4.55, "static_permittivity": 17.6, "mean_longitudinal_optical_phonon_meV": 83}, "masses_of_one_band_and_valley_in_HSE06": {"electron": {"density_of_states": 1.6, "harmonic_mean": 1.3}, "hole": {"density_of_states": 3.1, "harmonic_mean": 2.7}}}, "notes_on_the_results": {"notes_with_values_in_HSE06_unless_they_name_another_method": ["This Si_Hf–N_i(+1) lies 0.15 eV above the lowest that was found at that charge, and so is metastable. The level between the two charges' lowest states is at 2.38 eV from the valence band's edge."]}, "run_times": ["HSE06 relaxation and search for lower electronic states in our DFT code, 4 runs (145 atoms): 29 to 41 s each on one H100.", "HSE06 in our DFT code: both charges' relaxations, the points of both curves, and the searches for lower electronic states (145 atoms): 221 s on one H100.", "HSE06 relaxation of the perfect supercell, and band edges in the primitive cell, in our DFT code (144 atoms): 19 s on one H200.", "HSE06 electron–phonon couplings with the band edges in our DFT code (145 atoms): 151 s on one H100.", "DD-r²SCAN in our DFT code: both charges' relaxations, the points of both curves, and the searches for lower electronic states (145 atoms): 382 s on one H100.", "DD-r²SCAN relaxation of the perfect supercell, and band edges in the primitive cell, in our DFT code (144 atoms): 17 s on one H200.", "HISS in our DFT code: both charges' relaxations, the points of both curves, and the searches for lower electronic states (145 atoms): 337 s on one H100.", "HISS relaxation of the perfect supercell, and band edges in the primitive cell, in our DFT code (144 atoms): 49 s on one H200.", "r²SCAN in our DFT code: both charges' relaxations, the points of both curves, and the searches for lower electronic states (145 atoms): 1,163 s on 32 vCPUs (AMD EPYC 9755).", "r²SCAN relaxation of the perfect supercell, and band edges in the primitive cell, in our DFT code (144 atoms): 20 s on 32 vCPUs (AMD EPYC)."]}